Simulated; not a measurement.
{"fragment": "Al(CH3)2F", "formula": "AlC2H6F", "face": "γ-TiAl(110)", "about": "Part of a network of reactions for the thermal atomic layer deposition of TiAl on itself. The slab was cut from the crystal at rev-vdW-DF2's lattice (a = 2.808, c = 4.064 Å), and is 8.4 Å thick, with its lowest 57% of atoms held and Al outermost. Its indices are those of the usual four-atom cell, whose a is √2 times that one. In rev-vdW-DF2 it had the lowest surface energy, by only 1 to 3%, of 8 endings of 5 low-index faces that aren't polar, each in its smallest cell, at chemical potentials midway between those of the film's equilibria with its two neighbouring solids. In rev-vdW-DF2's tests of this slab with Cl, CO and an adatom, a finer k-mesh than the energies' moved an energy of adsorption by up to 0.02 eV (1.3%), a wider cell (where the site was the same) by 0.02 eV (1.4%), and more held layers by 0.09 eV (6.0%), where the percentages are of those energies' mean size. The film is taken to be this form of the crystal, though it may grow in another, or be amorphous. The clean slab has no moment in rev-vdW-DF2, but r²SCAN+rVV10 has a magnetic state that is 5 meV an atom lower, which isn't used.", "method": "Plane-wave PAW DFT. rev-vdW-DF2 made the structures and vibrations, from starts that learned potentials proposed, and r²SCAN+rVV10, optB88-vdW and RPBE are single points on those structures. optB88-vdW is close kin to rev-vdW-DF2, so their agreement shows little, and RPBE has no dispersion, so it binds large fragments too weakly. A star marks what is adsorbed. Each fragment is alone in its cell on a clean face, where a film that grows is crowded and rough. Energies are electronic, with no zero-point energy unless they say so. The slab is Al48Ti36, with its lowest 48 atoms held, in a cell of 1.37 nm² by 25 Å, with a dipole correction. Its k-mesh is 2×2 shifted for structures and 3×3 for energies, which are extrapolated from a Gaussian smearing of 0.2 eV. Each energy had a search for lower electronic states. rev-vdW-DF2's also tested for a magnet, and the other methods have spin only where it found one. Free molecules and solids were relaxed in rev-vdW-DF2 too, in cells and meshes of their own, and each method has one cutoff for them and the slab. Atoms count as bonded within 1.22 times the sum of their covalent radii plus 0.1 Å, and hollows of different stacking aren't told apart. Wavenumbers are with the slab held still, so by the reduced mass the stretch of a bond to one of its atoms is too low, by up to about half where that atom is much the lighter.", "search": "The learned potential PET-MAD relaxed 112 starts, which were made by docking it at random sites. It then tried 64 changes to the lowest. Another learned potential relaxed 144 more starts. DFT relaxed 5 of the proposed structures.", "known_errors": ["Against 9 binding energies of H, O and small molecules on Ru, Rh and Ir, derived from measurements, the mean absolute error was 0.33 eV (29% of the mean size) in rev-vdW-DF2, 0.49 (43%) in r²SCAN+rVV10, 0.33 (29%) in optB88-vdW and 0.29 (25%) in RPBE. In rev-vdW-DF2, all of them were too strong. RPBE's error is mostly that of NH₃ and two alkanes, which it binds too weakly or not at all. In rev-vdW-DF2, 7 differences between them of over 0.2 eV (0.61 on average) were 25% off, and 100% had the right sign. So rev-vdW-DF2 missed our pass mark (0.2 eV and 25%, with differences under 50% off and 85% right in sign). Trends between faces are barely tested. No measured case had a halogen, a precursor or a large ligand, or was on Mo or a compound.", "In all 26 whole reactions that were checked against tabulated enthalpies (of metal halides, carbonyls and RuO₄), all four methods put the way from the gaseous precursor to the film too far uphill, by a mean 1.6 to 1.9 eV a molecule (47% to 57% of the mean size). Their spread doesn't show this error, and how it's shared among the steps is unknown.", "A random 75 early fragments were searched again, about three times as hard and from another seed. In rev-vdW-DF2 that found a state over 0.1 eV lower (3% of a mean formation energy) in 6 of them, by at most 0.8 eV. The larger ones among them had had about 50 to 65 starts on PET-MAD, where later ones have 112."], "adsorption_energy_eV": {"reaction": "Al(CH3)2F(g) → Al(CH3)2F*", "rev-vdW-DF2": -1.4, "r²SCAN+rVV10": -1.66, "optB88-vdW": -1.39, "RPBE": -0.68, "range": "0.98 eV, 76% of their mean size (0.27 eV without RPBE)", "signs": "agree"}, "formation_energy_eV": {"reaction": "Al(solid) + 2 CH4(g) + HF(g) → Al(CH3)2F* + 1.5 H2(g)", "rev-vdW-DF2": -1.49, "r²SCAN+rVV10": -1.66, "optB88-vdW": -1.73, "RPBE": -0.64, "range": "1.09 eV, 79% of their mean size (0.24 eV without RPBE)", "signs": "agree"}, "desorption": {"about": "Whole, by detailed balance with an ideal gas, assuming that every collision sticks with no barrier, on 15 sites a nm². It may react sooner. The adsorbate's atoms vibrate harmonically on a rigid slab, with imaginary modes and those under 50 cm⁻¹ raised to that, which understates the entropy of what is loosely bound.", "°C": [200, 300, 400], "rev-vdW-DF2_zero_point_change_on_adsorbing_eV": 0.01, "free_energy_of_adsorption_at_10_Pa_eV": {"rev-vdW-DF2": [0.0, 0.28, 0.56], "r²SCAN+rVV10": [-0.27, 0.01, 0.29], "optB88-vdW": [0.0, 0.29, 0.57], "RPBE": [0.72, 1.0, 1.28]}, "log10_rate_constant_per_s": {"rev-vdW-DF2": [4.0, 6.4, 8.1], "r²SCAN+rVV10": [1.1, 4.1, 6.1], "optB88-vdW": [4.0, 6.4, 8.1], "RPBE": [11.6, 12.7, 13.5], "range": [10.5, 8.6, 7.4], "range_without_RPBE": [2.9, 2.3, 2.0]}}, "in_rev-vdW-DF2": {"bonded": "Al to 4 Al and 1 Ti; C to 1 Al; F to 1 Al", "bonds_to_the_slab_Å": {"Al1–Al(s)": [2.63, 2.83, 3.02, 3.15], "Al1–Ti(s)": [2.84], "C6–Al(s)": [2.2], "F10–Al(s)": [1.88]}, "own_bonds_Å": {"Al1–C2": 1.97, "Al1–C6": 2.2, "Al1–F10": 1.87}, "bader_charge_e": -1.0, "bader_charges_e": {"Al1": 1.54, "C2": -0.69, "C6": -0.9, "F10": -0.98}, "work_function_eV": {"clean": 4.29, "with_it": 4.32}, "d_band_centre_of_the_bonded_atoms_when_clean_eV": 1.13, "largest_move_of_a_slab_atom_Å": 0.22, "wavenumbers_cm-1": "77 94 112 131 132 148 170 184 209 262 340 383 430 523 606 632 651 663 1178 1193 1382 1387 1394 1397 2898 2913 2950 2986 2989 3008", "poses_and_their_eV_above_it_on_the_structures_mesh": [["Al to 4 Al and 1 Ti; C to 1 Al; F to 1 Al", 0.0], ["Al to 3 Al and 1 Ti; C to 1 Al; F to 1 Al", 0.03]], "structure_Å": "Al1 0.00 0.00 1.55; C2 -0.10 1.33 3.01; H3 -0.96 2.01 2.88; H4 0.80 1.96 3.06; H5 -0.21 0.83 3.98; C6 1.64 -1.20 2.40; H7 2.11 -0.42 3.01; H8 0.84 -1.69 2.99; H9 2.40 -2.00 2.30; F10 -1.49 -1.09 1.91; Ti(s) -0.10 0.25 -1.28; Al(s) -2.17 -1.18 0.16; Al(s) 1.95 -1.16 0.22; Al(s) -2.15 1.67 -0.04; Al(s) 1.95 1.67 -0.04"}, "run_times": ["a search for a fragment's poses with the learned potential PET-MAD (94 atoms): 1,514 s on 16 vCPUs (Intel Xeon).", "relaxations with a learned potential, and not DFT (94 atoms): 35 s on one shared H100.", "rev-vdW-DF2 relaxation of a slab, 6 runs (84 to 94 atoms): 24 to 132 s each on 16 vCPUs (AMD EPYC, Intel Xeon).", "rev-vdW-DF2 single point on a slab, with a search for lower electronic states, 4 runs (84 to 94 atoms): 22 to 282 s each on 16 vCPUs (AMD EPYC).", "r²SCAN+rVV10 single point on a slab, with a search for lower electronic states, 2 runs (84 to 94 atoms): 85 to 135 s each on 16 vCPUs (AMD EPYC).", "optB88-vdW single point on a slab, with a search for lower electronic states, 2 runs (84 to 94 atoms): 35 to 71 s each on 16 vCPUs (AMD EPYC, Intel Xeon).", "RPBE single point on a slab, with a search for lower electronic states, 2 runs (84 to 94 atoms): 26 to 96 s each on 16 vCPUs (AMD EPYC, Intel Xeon).", "rev-vdW-DF2 force constants of an adsorbate by finite differences in the DFT code, 2 runs (94 atoms): 818 to 1,427 s each on 16 vCPUs (Intel Xeon)."]}